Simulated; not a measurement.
{"series": "Ru(cymene)* → Ru(cyclo[C(C(CH3)2)CHCHC(CH3)CHCH])* + H* (cymene is p-cymene, C10H14), on the clean faces of conductors", "what_changes": "the face", "about": "These values are gathered from the members' own records, and the series may have further members that aren't given here. A pair of members is compared in the methods that have both. The methods disagree on it if two put it in opposite orders, each by more than any stated margin, and it's otherwise too close to tell if one is within that margin. Signs are counted likewise. A percentage is null where the mean size is within the margin. Agreement between methods doesn't show that they're right.", "quantities": [{"quantity": "the reaction's energy, in eV", "methods_and_checks": ["Plane-wave PAW DFT. rev-vdW-DF2 made the structures and vibrations, from starts that learned potentials proposed, and r²SCAN+rVV10, optB88-vdW and RPBE are single points on those structures. optB88-vdW is close kin to rev-vdW-DF2, so their agreement shows little, and RPBE has no dispersion, so it binds large fragments too weakly. A star marks what is adsorbed. Each fragment is alone in its cell on a clean face, where a film that grows is crowded and rough. Energies are electronic, with no zero-point energy unless they say so. Against 9 binding energies of H, O and small molecules on Ru, Rh and Ir, derived from measurements, the mean absolute error was 0.33 eV (29% of the mean size) in rev-vdW-DF2, 0.49 (43%) in r²SCAN+rVV10, 0.33 (29%) in optB88-vdW and 0.29 (25%) in RPBE. In rev-vdW-DF2, all of them were too strong. RPBE's error is mostly that of NH₃ and two alkanes, which it binds too weakly or not at all. In rev-vdW-DF2, 7 differences between them of over 0.2 eV (0.61 on average) were 25% off, and 100% had the right sign. So rev-vdW-DF2 missed our pass mark (0.2 eV and 25%, with differences under 50% off and 85% right in sign). Trends between faces are barely tested. No measured case had a halogen, a precursor or a large ligand, or was on Mo or a compound. In all 26 whole reactions that were checked against tabulated enthalpies (of metal halides, carbonyls and RuO₄), all four methods put the way from the gaseous precursor to the film too far uphill, by a mean 1.6 to 1.9 eV a molecule (47% to 57% of the mean size). Their spread doesn't show this error, and how it's shared among the steps is unknown."], "members": [{"member": "Ru(0001)", "note": "Ru(cyclo[C(C(CH3)2)CHCHC(CH3)CHCH])* has a ring that lies on the slab, and holds its Ru by only one carbon, so it's well on the way to splitting.", "rev-vdW-DF2": -0.47, "r²SCAN+rVV10": -0.67, "optB88-vdW": -0.18, "RPBE": 0.7}, {"member": "Ru(10-11)", "note": "Ru(cyclo[C(C(CH3)2)CHCHC(CH3)CHCH])* has a ring that lies on the slab, and holds its Ru by only one carbon, so it's well on the way to splitting.", "rev-vdW-DF2": -0.7, "r²SCAN+rVV10": -0.9, "optB88-vdW": -0.47, "RPBE": 0.18}], "agreement": {"margin": 0.05, "all methods but RPBE": {"on_each_member's_sign": {"agree": 2, "disagree": 0}, "on_each_pair's_order": {"agree": 1, "disagree": 0}}, "all methods": {"on_each_member's_sign": {"agree": 0, "disagree": 2}, "on_each_pair's_order": {"agree": 1, "disagree": 0}}, "r²SCAN+rVV10 against rev-vdW-DF2": {"on_each_member's_sign": {"agree": 2, "disagree": 0}, "on_each_pair's_order": {"agree": 1, "disagree": 0}, "mean_difference": -0.2, "mean_absolute_difference_as_percent_of_the_mean_size": 34.2, "mean_absolute_difference_in_changes_between_members_as_percent_of_their_mean_size": 0.0}, "optB88-vdW against rev-vdW-DF2": {"on_each_member's_sign": {"agree": 2, "disagree": 0}, "on_each_pair's_order": {"agree": 1, "disagree": 0}, "mean_difference": 0.26, "mean_absolute_difference_as_percent_of_the_mean_size": 44.4, "mean_absolute_difference_in_changes_between_members_as_percent_of_their_mean_size": 26.1}, "RPBE against rev-vdW-DF2": {"on_each_member's_sign": {"agree": 0, "disagree": 2}, "on_each_pair's_order": {"agree": 1, "disagree": 0}, "mean_difference": 1.02, "mean_absolute_difference_as_percent_of_the_mean_size": 175.2, "mean_absolute_difference_in_changes_between_members_as_percent_of_their_mean_size": 126.1}}}, {"quantity": "the barrier, as the rise from the reactants to the highest of them, the top and the products, in eV", "methods_and_checks": ["Plane-wave PAW DFT. rev-vdW-DF2 made the structures and vibrations, from starts that learned potentials proposed, and r²SCAN+rVV10, optB88-vdW and RPBE are single points on those structures. optB88-vdW is close kin to rev-vdW-DF2, so their agreement shows little, and RPBE has no dispersion, so it binds large fragments too weakly. A star marks what is adsorbed. Each fragment is alone in its cell on a clean face, where a film that grows is crowded and rough. Energies are electronic, with no zero-point energy unless they say so. Against 15 barriers of small molecules on Ru, Rh, Ir and NiAl, derived from measurements (three are those of functionals that match molecular beams, one of them RPBE), the mean absolute error was 0.41 eV (46% of the mean size) in rev-vdW-DF2, 0.50 (55%) in r²SCAN+rVV10, 0.35 (39%) in optB88-vdW and 0.16 (18%) in RPBE. On average rev-vdW-DF2 put the 7 from the gas 0.56 eV (77%) too low, the 5 splittings on the surface 0.29 eV (31%) too low and the 3 recombinations 0.28 eV (22%) too high. In rev-vdW-DF2, 29 differences between them of over 0.2 eV (0.87 on average) were 58% off, and 86% had the right sign. So rev-vdW-DF2 missed our pass mark (0.2 eV and 25%, with differences under 50% off and 85% right in sign). RPBE met it. Trends between faces are barely tested. No measured case had a halogen, a precursor or a large ligand, or was on Mo or a silicide. In all 26 whole reactions that were checked against tabulated enthalpies (of metal halides, carbonyls and RuO₄), all four methods put the way from the gaseous precursor to the film too far uphill, by a mean 1.6 to 1.9 eV a molecule (47% to 57% of the mean size). Their spread doesn't show this error, and how it's shared among the steps is unknown."], "members": [{"member": "Ru(0001)", "note": "Ru(cyclo[C(C(CH3)2)CHCHC(CH3)CHCH])* has a ring that lies on the slab, and holds its Ru by only one carbon, so it's well on the way to splitting.", "rev-vdW-DF2": 0.93, "r²SCAN+rVV10": 0.93, "optB88-vdW": 1.03, "RPBE": 1.35}, {"member": "Ru(10-11)", "note": "Ru(cyclo[C(C(CH3)2)CHCHC(CH3)CHCH])* has a ring that lies on the slab, and holds its Ru by only one carbon, so it's well on the way to splitting.", "rev-vdW-DF2": 0.75, "r²SCAN+rVV10": 0.75, "optB88-vdW": 0.84, "RPBE": 1.06}], "agreement": {"margin": 0.05, "all methods but RPBE": {"on_each_member's_sign": {"agree": 2, "disagree": 0}, "on_each_pair's_order": {"agree": 1, "disagree": 0}}, "all methods": {"on_each_member's_sign": {"agree": 2, "disagree": 0}, "on_each_pair's_order": {"agree": 1, "disagree": 0}}, "r²SCAN+rVV10 against rev-vdW-DF2": {"on_each_member's_sign": {"agree": 2, "disagree": 0}, "on_each_pair's_order": {"agree": 1, "disagree": 0}, "mean_difference": 0.0, "mean_absolute_difference_as_percent_of_the_mean_size": 0.0, "mean_absolute_difference_in_changes_between_members_as_percent_of_their_mean_size": 0.0}, "optB88-vdW against rev-vdW-DF2": {"on_each_member's_sign": {"agree": 2, "disagree": 0}, "on_each_pair's_order": {"agree": 1, "disagree": 0}, "mean_difference": 0.095, "mean_absolute_difference_as_percent_of_the_mean_size": 11.3, "mean_absolute_difference_in_changes_between_members_as_percent_of_their_mean_size": 5.6}, "RPBE against rev-vdW-DF2": {"on_each_member's_sign": {"agree": 2, "disagree": 0}, "on_each_pair's_order": {"agree": 1, "disagree": 0}, "mean_difference": 0.365, "mean_absolute_difference_as_percent_of_the_mean_size": 43.5, "mean_absolute_difference_in_changes_between_members_as_percent_of_their_mean_size": 61.1}}}]}